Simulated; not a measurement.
{"formula": "FeCoNiGa", "space_group": "F-43m", "property": "magnetic ground state among collinear orders", "method": {"name": "r²SCAN", "program": "dft", "known_error": "On metals of V to Ni other than oxides and halides in our tests, it told rightly whether a magnet has a net moment or is an antiferromagnet in 82 of 96, made strong magnets' net moments 14% too large on average, and gave moments to 13 of 22 that have no magnetic order. Its competing phases and elements may have used any of our builds. Put on one zero, their energies agreed within 0.13 meV per atom in nine of ten, but about one magnetic run in fifty ended in another state."}, "notes": ["The moments are spins alone, and a site's is that within a sphere whose radius is about 0.4 of its atom's shortest bond.", "Moments that are too large can reverse the polarisation's sign, as they do in iron.", "r²SCAN puts the magnetic metals Cr, Fe and Co too low in energy beside many of their compounds, so one that has been made can seem unstable, most of all where that element is among its competing phases.", "In our tests r²SCAN made most magnetic metals' net moments too large, a few by over half. A weak moment can be several times too large, and even a large one may not be real."], "caution": "Some of these results are doubtful; see the notes after them.", "values": {"magnetic_order": "ferromagnetic", "kind_of_order_is_decided_in_this_method": true, "net_moment_μB_per_formula_unit": 5.4, "magnetisation_T": 1.34, "site_moments_μB": {"Fe": 3.14, "Co": 1.75, "Ni": 0.69}, "spin_polarisation_at_fermi_level_percent": -37, "list_of_orders": [{"order": "parallel spins", "energy_meV_per_magnetic_atom": 0}, {"order": "parallel spins on Fe and Co with the smaller Co opposed", "energy_meV_per_magnetic_atom": 48}, {"order": "spins opposed in 1/4 of the Co–Fe pairs at 2.48 Å, half of the Fe–Fe pairs at 4.05 Å and none of the Co–Co pairs at 4.05 Å", "energy_meV_per_magnetic_atom": 74}]}, "structure": {"cell": {"a": 5.727}, "sites": [["Fe", "4a", 0, 0, 0], ["Co", "4c", 0.25, 0.25, 0.25], ["Ni", "4d", 0.75, 0.75, 0.75], ["Ga", "4b", 0.5, 0.5, 0.5]], "relaxed_in": "r²SCAN", "starting_structure": "a calculated one from the Open Quantum Materials Database"}, "ground_state": {"method": "r²SCAN", "program": "dft", "energy_above_hull_meV_per_atom": 54}, "notes_on_the_results": {"notes": ["By their coarse meshes of k-points, the list's energies can be several meV off.", "The polarisation is averaged over about 0.1 eV, and is negative since it favours the minority spin.", "This is the lowest state found from 11 collinear starts. The list's distances and energies, per Fe or Co or Ni atom, are from rougher runs with fewer k-points, on the structure relaxed from parallel spins. With the two compared states relaxed and with the full k-points, the best other state of short period (spins opposed in 1/4 of the Co–Fe pairs at 2.48 Å, half of Fe–Fe at 4.05 Å and half of Co–Co at 4.05 Å) lies 95 meV per Fe or Co or Ni atom higher. An order that turns over less often, as with two layers up and two down, or unevenly, as with one spin in four, lies closer to parallel spins, at +74 meV per Fe or Co or Ni atom in the rougher runs, but isn't counted as the best other state. The list leaves out further states, from +93 up.", "It isn't a half-metal: the minority spin has a gap of 0.42 eV, but the Fermi level lies 0.26 eV above it."]}}